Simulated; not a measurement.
{"material": "amorphous SiO₂/largely crystalline HfO₂ with an oxide layer of 50% Gd and 50% Sm", "family": "dipole layers between amorphous silica and largely crystalline hafnia", "design": {"dopant": "Sm", "codopant": "Gd", "share": 50}, "added_cations_1e14_per_cm2": {"Gd": 3.63, "Sm": 3.63}, "method": "Learned potentials made this structure. NEP89 quenched the two films, and PET-MAD relaxed them, and then, with every mass set to 25 u, melted the middle of the stack at 5000 K, held it at 3200 K for 4.5 ps, cooled it to 1400 K in 9 ps and then to 100 K, and relaxed it. r²SCAN in VASP at 420 eV (PAW, Γ point, dipole correction) then relaxed it for up to 12 steps, towards 0.12 eV/Å. Atoms tagged 0 stayed where the potentials put them, and those tagged 2 moved as one body. A threshold shift is the vacuum step of a blank, which is the same stack with a layer of HfO₂, less this stack's. The learned potential is poor for open 4f shells, so it melted Y in place of Gd, and only the DFT relaxation tells the two apart. There Gd is trivalent, with its 4f electrons held in the core, so their levels are left out of the gap. The learned potential is poor for open 4f shells, so it melted Y in place of Sm, and only the DFT relaxation tells the two apart. There Sm is trivalent, with its 4f electrons held in the core, so their levels are left out of the gap. Our DFT code has no PAW file of Eu, Gd or Yb with 4f in the core, so VASP calculated these cells. The undoped ones are our DFT code's.", "check_against_measurements": "This method missed its check: for six elements, differences between mean shifts were 0.32 V off, where 0.25 was allowed and predicting no change gives 0.44. That supports a large change's direction, and not its size. The other quantities are unchecked. Measured with Gd alone, in other stacks: about −0.35 V from a cap of unknown dose, though +0.11 V without the gate's silicon overlayer (Caraveo-Frescas et al., Applied Physics Letters, 2012). No measured shift was compared for Sm.", "limits": "There is no silicon channel, gate metal or fixed charge, and the layer was put at the interface by hand. The potentials have no explicit long-range electrostatics. PET-MAD's energies favour large dipoles more than r²SCAN's do, so it probably exaggerates differences between layers. The slab's free faces can set its gap. The melt's height is fixed by an assumed volume for each oxide, which the added thickness mostly repeats.", "note": "This is one small glass. Its step scatters from glass to glass by 0.6 to 1.2 V, depending on the layer, so only the mean of many is a prediction. A state's shares are of its weight inside VASP's PAW spheres, and another division would give other shares.", "caution": "Some of these results are doubtful; see the notes after them.", "zero_of_the_shifts": "The blank only adds HfO₂ to HfO₂, which should shift nothing, yet its vacuum step lies 0.26 ± 0.05 V from that of the stack with no layer, for an unknown cause. So the zero of these shifts is unsure by about that much, and those from the blank were mostly more negative than the measured ones.", "threshold_shift_of_all_cells_V": {"mean": -0.564, "standard_error": 0.083, "cells": 127, "mean_from_the_stack_with_no_layer": -0.296}, "r2SCAN": {"vacuum_step_hafnia_less_silica_eV": -1.445, "slab_gap_eV": 4.35, "highest_filled_state_shares": {"O": 0.92, "Si": 0.0, "Hf": 0.05, "Gd": 0.02, "Sm": 0.01}, "lowest_empty_state_shares": {"O": 0.15, "Si": 0.0, "Hf": 0.85, "Gd": 0.0, "Sm": 0.0}, "threshold_shift_V": 0.168, "largest_force_left_eV_per_angstrom": 0.18, "dopants": {"Gd": {"effective_coordination_number": 5.95, "oxygen_bond_angstrom": 2.31, "share_of_its_oxygens_on_Si": 0.48, "share_of_its_oxygens_on_Hf": 0.52}, "Sm": {"effective_coordination_number": 5.14, "oxygen_bond_angstrom": 2.346, "share_of_its_oxygens_on_Si": 0.65, "share_of_its_oxygens_on_Hf": 0.4}}, "Si_O_Si_bridges": 40, "oxygens_on_one_Si": 16, "O_O_bonds": 0}, "structure_from_the_learned_potentials": {"cell_angstrom": [10.5, 10.5, 29.0], "elements": "O O O O O O Si O Si Si Si O O O O O Si Si Si O O O O O O Si Si Si O O O Si O O O O Si O O O O Si O O O O Si Si O O Si Si O O Si O O O O O Si Si Si Si O O O Si O O O Si O O Hf O O Hf Hf Hf O O O Hf O O O O Hf O O O Hf O O Hf O O O O Hf O Hf O O Hf O O O O O O Hf Hf Hf O Hf Hf O O O Hf Hf O Hf O O O Hf O Hf O O O O O O O O Hf Hf O O Hf O O O Gd O O Sm Gd O Gd Gd O O Sm O Sm O O O Sm", "tags": "01000110010010111010110110011101111010000110111101110000110000011010101022221112112112212212212122211122122221112211111112221112121121212122221111111111111111111111", "positions_angstrom": [[2.609, 7.785, 8.096], [6.714, 10.138, 12.797], [5.663, 5.964, 8.313], [4.306, 8.141, 6.148], [8.296, 1.01, 5.985], [4.333, 8.862, 11.936], [6.35, 4.819, 13.086], [8.242, 5.737, 7.308], [5.286, 4.387, 8.247], [0.919, 6.905, 15.64], [10.488, 8.053, 6.262], [6.395, 3.799, 7.238], [9.369, 3.275, 14.986], [2.153, 3.563, 5.528], [5.159, 3.793, 9.75], [1.304, 9.902, 12.847], [0.557, 6.001, 10.975], [8.825, 5.439, 5.822], [1.277, 8.237, 8.894], [3.838, 4.085, 7.585], [0.62, 2.026, 9.701], [1.735, 5.798, 12.068], [0.274, 1.742, 5.818], [3.542, 2.989, 11.829], [4.569, 0.742, 12.999], [6.728, 1.001, 6.315], [0.624, 3.317, 6.062], [7.673, 8.876, 13.084], [7.796, 6.792, 9.598], [6.362, 3.259, 13.416], [6.477, 1.127, 7.943], [5.321, 0.515, 9.003], [9.976, 7.378, 15.03], [5.826, 0.114, 10.496], [4.077, 1.515, 9.396], [6.797, 8.0, 7.332], [1.01, 3.524, 9.184], [1.538, 8.068, 5.744], [9.853, 0.628, 8.012], [2.889, 5.972, 6.073], [6.051, 10.086, 5.891], [10.354, 2.137, 14.479], [9.985, 10.491, 10.809], [4.785, 4.361, 5.168], [7.45, 7.774, 11.962], [0.294, 4.751, 9.967], [0.181, 0.499, 9.408], [10.299, 10.435, 12.407], [9.567, 6.902, 5.524], [9.548, 6.274, 11.557], [5.271, 10.166, 11.975], [7.97, 6.456, 11.169], [9.976, 4.324, 5.492], [4.895, 9.647, 8.212], [7.15, 6.618, 8.125], [6.222, 2.207, 5.331], [1.343, 2.728, 14.09], [1.072, 7.418, 10.275], [7.487, 4.775, 5.059], [0.604, 3.731, 7.616], [3.409, 4.463, 6.051], [5.507, 8.925, 6.894], [6.265, 3.812, 5.617], [3.832, 2.934, 10.242], [1.318, 9.845, 9.164], [0.049, 7.833, 7.914], [4.847, 5.519, 13.419], [2.859, 7.511, 6.512], [7.012, 5.226, 11.629], [9.984, 9.557, 5.913], [9.227, 9.416, 13.15], [9.77, 0.587, 6.405], [8.925, 3.603, 21.927], [1.932, 8.854, 21.934], [7.175, 10.268, 22.412], [3.675, 1.208, 23.941], [0.13, 4.829, 20.284], [3.595, 1.916, 17.053], [1.948, 3.526, 19.615], [5.427, 2.355, 23.515], [7.233, 6.354, 16.686], [3.75, 4.784, 20.333], [3.681, 8.899, 23.892], [3.407, 8.863, 16.725], [7.459, 0.454, 15.885], [1.928, 6.132, 22.124], [7.178, 6.459, 23.936], [1.981, 6.274, 14.598], [7.177, 5.018, 22.411], [1.928, 3.604, 21.93], [8.876, 4.661, 18.211], [5.43, 3.601, 21.928], [3.676, 10.267, 22.416], [5.41, 4.675, 18.287], [8.927, 8.852, 21.93], [7.139, 5.876, 18.581], [0.178, 6.459, 23.939], [5.426, 0.881, 22.127], [7.177, 1.209, 23.937], [8.741, 1.924, 18.068], [0.018, 6.03, 18.72], [7.269, 5.61, 14.169], [8.926, 2.356, 23.512], [3.678, 3.65, 23.886], [2.025, 5.326, 18.588], [1.929, 7.603, 23.516], [1.928, 0.882, 22.126], [0.176, 1.21, 23.939], [3.679, 6.457, 23.937], [3.735, 10.116, 20.374], [8.657, 7.081, 19.201], [3.731, 2.406, 19.231], [0.177, 10.269, 22.415], [3.678, 5.018, 22.411], [9.105, 8.952, 19.708], [0.525, 7.846, 19.391], [5.395, 3.356, 19.848], [3.916, 6.094, 18.63], [7.203, 4.636, 20.279], [2.126, 10.332, 18.088], [5.4, 9.756, 17.879], [5.428, 7.604, 23.512], [1.927, 2.355, 23.514], [0.176, 8.9, 23.89], [5.301, 9.005, 19.713], [4.294, 6.916, 16.834], [6.924, 2.095, 19.681], [8.927, 0.879, 22.124], [1.949, 9.286, 19.761], [5.426, 8.853, 21.928], [7.074, 0.752, 17.829], [7.205, 9.802, 20.038], [5.428, 6.13, 22.122], [0.232, 2.41, 19.721], [7.175, 8.901, 23.887], [1.813, 2.712, 17.631], [7.177, 3.652, 23.889], [9.03, 9.746, 17.852], [0.174, 3.651, 23.886], [0.177, 5.019, 22.412], [8.928, 7.604, 23.516], [8.928, 6.131, 22.125], [5.692, 7.065, 19.42], [8.811, 3.19, 19.684], [0.05, 0.858, 15.551], [0.308, 5.81, 16.711], [2.541, 3.654, 9.586], [5.715, 6.962, 15.117], [1.551, 8.194, 16.414], [9.935, 1.369, 13.07], [2.724, 7.897, 12.981], [2.859, 4.33, 13.472], [3.909, 8.446, 14.77], [9.115, 9.444, 15.629], [0.262, 1.125, 17.875], [5.636, 1.962, 17.101], [7.356, 8.421, 14.596], [8.857, 5.277, 15.61], [3.414, 0.27, 15.916], [2.67, 0.952, 13.957], [0.141, 10.214, 20.245], [3.828, 2.688, 15.16], [3.358, 8.044, 18.925], [5.939, 1.633, 14.64]]}, "structure_after_r2SCAN": {"cell_angstrom": [10.5, 10.5, 29.0], "elements": "O O O O O O Si O Si Si Si O O O O O Si Si Si O O O O O O Si Si Si O O O Si O O O O Si O O O O Si O O O O Si Si O O Si Si O O Si O O O O O Si Si Si Si O O O Si O O O Si O O Hf O O Hf Hf Hf O O O Hf O O O O Hf O O O Hf O O Hf O O O O Hf O Hf O O Hf O O O O O O Hf Hf Hf O Hf Hf O O O Hf Hf O Hf O O O Hf O Hf O O O O O O O O Hf Hf O O Hf O O O Gd O O Sm Gd O Gd Gd O O Sm O Sm O O O Sm", "tags": "01000110010010111010110110011101111010000110111101110000110000011010101022221112112112212212212122211122122221112211111112221112121121212122221111111111111111111111", "positions_angstrom": [[2.609, 7.785, 8.096], [6.935, 10.134, 12.73], [5.663, 5.964, 8.313], [4.306, 8.141, 6.148], [8.296, 1.01, 5.985], [4.703, 8.741, 11.677], [6.524, 4.746, 12.811], [8.242, 5.737, 7.308], [5.286, 4.387, 8.247], [1.275, 6.979, 15.391], [10.488, 8.053, 6.262], [6.395, 3.799, 7.238], [9.33, 3.072, 14.722], [2.153, 3.563, 5.528], [5.154, 3.758, 9.743], [1.534, 9.824, 12.548], [0.653, 6.014, 10.929], [8.825, 5.439, 5.822], [1.287, 8.266, 8.87], [3.838, 4.085, 7.585], [0.635, 2.03, 9.693], [1.848, 5.759, 11.974], [0.274, 1.742, 5.818], [3.513, 2.826, 11.821], [4.757, 0.666, 12.752], [6.728, 1.001, 6.315], [0.624, 3.317, 6.062], [7.918, 8.881, 12.992], [7.895, 6.893, 9.523], [6.472, 3.18, 13.039], [6.477, 1.127, 7.943], [5.385, 0.488, 8.992], [10.373, 7.353, 14.658], [6.104, 0.114, 10.385], [4.124, 1.425, 9.451], [6.797, 8.0, 7.332], [1.044, 3.52, 9.17], [1.538, 8.068, 5.744], [9.853, 0.628, 8.012], [2.889, 5.972, 6.073], [6.051, 10.086, 5.891], [10.543, 2.133, 14.308], [10.021, 10.416, 10.689], [4.785, 4.361, 5.168], [7.592, 7.775, 11.903], [0.368, 4.79, 9.906], [0.228, 0.51, 9.348], [10.529, 10.384, 12.223], [9.567, 6.902, 5.524], [9.653, 6.289, 11.512], [5.534, 10.097, 11.818], [8.098, 6.483, 11.064], [9.976, 4.324, 5.492], [4.895, 9.647, 8.212], [7.15, 6.618, 8.125], [6.222, 2.207, 5.331], [1.447, 2.941, 14.078], [1.146, 7.469, 10.274], [7.487, 4.775, 5.059], [0.604, 3.731, 7.616], [3.409, 4.463, 6.051], [5.507, 8.925, 6.894], [6.265, 3.812, 5.617], [3.856, 2.857, 10.238], [1.386, 9.881, 9.076], [0.049, 7.833, 7.914], [5.07, 5.507, 13.162], [2.859, 7.511, 6.512], [7.154, 5.215, 11.37], [9.984, 9.557, 5.913], [9.452, 9.448, 13.024], [9.77, 0.587, 6.405], [9.339, 3.593, 21.605], [2.346, 8.844, 21.612], [7.589, 10.258, 22.09], [4.089, 1.198, 23.619], [0.547, 4.855, 20.0], [3.945, 1.885, 16.821], [2.334, 3.554, 19.317], [5.841, 2.345, 23.193], [7.577, 6.333, 16.405], [4.16, 4.799, 20.028], [4.094, 8.89, 23.57], [3.766, 8.913, 16.413], [7.855, 0.407, 15.687], [2.342, 6.122, 21.802], [7.592, 6.449, 23.614], [2.398, 6.311, 14.457], [7.591, 5.008, 22.089], [2.342, 3.595, 21.608], [9.277, 4.685, 17.934], [5.844, 3.591, 21.606], [4.09, 10.257, 22.094], [5.803, 4.7, 17.985], [9.341, 8.842, 21.608], [7.536, 5.888, 18.293], [0.592, 6.449, 23.616], [5.84, 0.871, 21.804], [7.591, 1.2, 23.615], [9.109, 1.966, 17.794], [0.402, 6.057, 18.455], [7.492, 5.482, 13.893], [9.34, 2.346, 23.19], [4.092, 3.64, 23.564], [2.413, 5.343, 18.303], [2.343, 7.594, 23.194], [2.341, 0.872, 21.804], [0.59, 1.2, 23.617], [4.093, 6.447, 23.615], [4.146, 10.117, 20.072], [9.049, 7.103, 18.884], [4.111, 2.43, 18.97], [0.591, 10.259, 22.093], [4.091, 5.008, 22.088], [9.514, 8.939, 19.448], [0.914, 7.872, 19.094], [5.782, 3.377, 19.531], [4.306, 6.112, 18.336], [7.596, 4.647, 19.976], [2.602, 10.353, 17.802], [5.796, 9.76, 17.605], [5.842, 7.594, 23.19], [2.341, 2.345, 23.192], [0.59, 8.89, 23.568], [5.701, 9.0, 19.419], [4.6, 6.946, 16.568], [7.306, 2.117, 19.406], [9.341, 0.869, 21.802], [2.373, 9.288, 19.467], [5.839, 8.843, 21.605], [7.46, 0.761, 17.589], [7.6, 9.797, 19.77], [5.842, 6.12, 21.8], [0.606, 2.458, 19.46], [7.589, 8.891, 23.565], [2.188, 2.718, 17.392], [7.591, 3.642, 23.566], [9.396, 9.793, 17.661], [0.588, 3.642, 23.563], [0.591, 5.01, 22.09], [9.342, 7.594, 23.193], [9.342, 6.121, 21.802], [6.092, 7.077, 19.099], [9.191, 3.213, 19.388], [0.374, 0.844, 15.317], [0.67, 5.913, 16.478], [2.578, 3.592, 9.576], [5.993, 6.932, 14.838], [1.85, 8.333, 16.103], [10.377, 1.372, 12.837], [2.956, 7.878, 12.665], [3.075, 4.377, 13.458], [4.228, 8.46, 14.507], [9.516, 9.388, 15.468], [0.63, 1.1, 17.678], [5.991, 1.951, 16.869], [7.683, 8.383, 14.493], [9.199, 5.23, 15.287], [3.846, 0.303, 15.592], [2.816, 1.078, 13.639], [0.564, 10.226, 19.931], [4.062, 2.768, 15.004], [3.749, 8.034, 18.683], [6.242, 1.533, 14.405]]}, "notes_on_the_results": {"known_limit": "Where our DFT code holds a lanthanide's 4f shell in the core, it uses pslibrary's PAW files with an added f projector. That projector was set by agreement with VASP, so a repeat in VASP isn't wholly independent. "}, "run_times": ["melt and quench of 2 cells with the learned potential PET-MAD, 64 runs (164 atoms): 3,923 to 6,856 s each on 4 vCPUs (AMD EPYC).", "r²SCAN relaxation in VASP, 127 runs (164 atoms): 1,276 to 7,498 s each on 16 vCPUs (AMD EPYC, Intel Xeon).", "HSE06 single point in VASP, 4 runs (164 atoms): 1,474 to 2,266 s each on 16 vCPUs (AMD EPYC)."]}